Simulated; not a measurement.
{"formula": "TaVCrRu", "space_group": "F-43m", "property": "relaxed structure and formation energy", "method": {"name": "r²SCAN", "program": "dft", "known_error": "On alloys and other crystals with few anions or none in our tests, it missed measured formation enthalpies by 0.05 eV per atom and volumes by 1.5% on average. Its competing phases and elements may have used any of our builds. Put on one zero, their energies agreed within 0.13 meV per atom in nine of ten, but about one magnetic run in fifty ended in another state."}, "notes": ["A learned potential took the relaxation's first steps, and DFT finished it. No distortion of lower symmetry was looked for, except any that an order of spins or orbitals brings, so the crystal may be unstable against one.", "The values with spin–orbit coupling rest on a further run, with no atom moved. All the others leave it out.", "The hull is built from a list of measured and predicted phases of these elements, in the same method. Most of those were relaxed by a learned potential and then loosely by DFT, which in a few left the potential's cell as it was.", "In our tests the cohesive energies of 22 transition metals missed by 0.4 eV per atom on average, and a compound carries its elements' errors in proportion.", "The states at the Fermi level are averaged over about 0.1 eV.", "Our list of phases has no other structure of this formula, so none was compared.", "r²SCAN puts the magnetic metals Cr, Fe and Co too low in energy beside many of their compounds, so one that has been made can seem unstable, most of all where that element is among its competing phases. In our tests, the formation energies of CoSb, Co₂P, Zr₂Co, HfCo₂, FeGe, FeSi and Cr₃Si lay about 0.1 to 0.2 eV per atom above measured ones, but those of Pt's alloys with Cr or Fe (CrPt₃, FePt, FePt₃ and Fe₃Pt) lay about as far below."], "structure": {"cell": {"a": 6.075}, "sites": [["Ta", "4a", 0, 0, 0], ["V", "4b", 0.5, 0.5, 0.5], ["Cr", "4c", 0.25, 0.25, 0.25], ["Ru", "4d", 0.75, 0.75, 0.75]], "relaxed_in": "r²SCAN", "before_relaxation": {"source": "a calculated one from the Alexandria database", "space_group": "F-43m", "cell": {"a": 6.115}, "sites": [["Ta", "4a", 0, 0, 0], ["V", "4b", 0.5, 0.5, 0.5], ["Cr", "4c", 0.25, 0.25, 0.25], ["Ru", "4d", 0.75, 0.75, 0.75]]}}, "values": {"formation_energy_eV_per_atom": -0.208, "energy_above_hull_meV_per_atom": 82, "cohesive_energy_eV_per_atom": 5.81, "band_gap_eV": 0.0, "states_at_fermi_level_per_eV_per_atom": 0.32, "unenhanced_sommerfeld_coefficient_mJ_per_K2_per_mol_of_atoms": 0.76, "density_g_per_cm3": 11.4, "volume_Å3_per_atom": 14.01, "magnetic_order": "none", "list_of_orders": [{"order": "Cr opposed to V (spins opposed in all of the Cr–V pairs at 2.63 Å) (0.4 μB on V and 0.4 μB on Cr)", "energy_meV_per_magnetic_atom": -0.5}, {"order": "no moments", "energy_meV_per_magnetic_atom": 0}], "formation_energy_with_spin_orbit_eV_per_atom": -0.214, "band_gap_with_spin_orbit_eV": 0.0, "states_at_fermi_level_with_spin_orbit_per_eV_per_atom": 0.27, "dimensions_of_bonding": 3, "is_polar": false, "nearest_neighbours_Å": {"Ta–Cr": 2.63, "V–Ru": 2.63}, "neighbours": {"Ta": "4 Cr at 2.63 Å, 4 Ru at 2.63 Å and 6 V at 3.04 Å", "V": "4 Ru at 2.63 Å, 4 Cr at 2.63 Å and 6 Ta at 3.04 Å", "Cr": "4 Ta at 2.63 Å, 4 V at 2.63 Å and 6 Ru at 3.04 Å", "Ru": "4 V at 2.63 Å, 4 Ta at 2.63 Å and 6 Cr at 3.04 Å"}, "lowest_mixture_of_other_formulas": [{"formula": "Ta3VRu2", "space_group": "Cmmm", "share_of_atoms": 0.5, "formation_energy_eV_per_atom": -0.393, "structure_is_from": "our own calculations"}, {"formula": "V2Ru", "space_group": "I4/mmm", "share_of_atoms": 0.25, "formation_energy_eV_per_atom": -0.374, "structure_is_from": "OQMD"}, {"formula": "Cr", "share_of_atoms": 0.25}], "energy_above_that_mixture_meV_per_atom": 82}, "notes_on_the_results": {"notes": ["The formation energy is relative to bcc Ta, bcc V, antiferromagnetic bcc Cr and hcp Ru.", "This is the lowest state found from five collinear starts. The list's distances and energies, per V or Cr atom, are from rougher runs with fewer k-points, on the structure relaxed from parallel spins. With the two compared states relaxed and with the full k-points, this state lies within 0.1 meV per V or Cr atom of the state with weak moments."]}, "run_times": {"relaxation_and_ground_state": ["The learned potential PET-OMat, first guess at the structure, which DFT may not use (4 atoms): 7 s on 4 vCPUs (AMD EPYC).", "r²SCAN single point, 4 runs (spin-polarised): from 15 s (4 atoms, 6×6×6 k-mesh) to 2.2 min (8 atoms, 256 k-points, light settings) on 4 vCPUs (Intel Xeon), summing to 3.1 min.", "r²SCAN relaxation, 5 runs (4 atoms): from 16 s (16×16×16 k-mesh, 3 steps) to 41 s (9×9×9 k-mesh, spin-polarised, 8 steps) on 4 vCPUs (Intel Xeon), summing to 2.4 min.", "r²SCAN relaxation, 2 runs (4 atoms, 16×16×16 k-mesh, spin-polarised): 13 s (4 steps) and 15 s (5 steps) on 16 vCPUs (AMD EPYC).", "r²SCAN single point, 7 runs (light settings): from 5 s (4 atoms, 8×8×8 k-mesh) to 60 s (16 atoms, 128 k-points, spin-polarised) on 4 vCPUs (Intel Xeon), summing to 3.2 min.", "r²SCAN single point with band energies (4 atoms, 9×9×9 k-mesh, bands at 132 k-points): 10 s on 4 vCPUs (Intel Xeon).", "r²SCAN single point with density of states (4 atoms, 14×14×14 k-mesh): 14 s on 4 vCPUs (Intel Xeon).", "r²SCAN+SOC single point with density of states (4 atoms, 14×14×14 k-mesh): 6 s on 16 vCPUs (AMD EPYC).", "Together these used 46 vCPU-minutes."]}}